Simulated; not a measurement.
{"formula": "Pd3Au2Sb2", "space_group": "C2/m", "property": "electric field gradients and quadrupole couplings", "method": {"name": "r²SCAN", "program": "our DFT code", "known_error": "These runs use's own PAW data, which differ from the ground state's."}, "notes": ["The gradients are for atoms at rest. Vzz is the tensor's principal value of largest size. A coupling is the size of eQVzz/h, for the isotope's tabulated quadrupole moment Q (Stone, IAEA, INDC(NDS)-0833, 2021). A site's number counts its element's sites in the structure's order.", "Spin–orbit coupling is left out, which can move the gradients at and beside Au and Sb. In our tests it moved some heavy elements' by next to nothing, and Bi's in Bi₂Se₃ by over half."], "caution": "Some of these results are doubtful; see the notes after them.", "structure": {"cell": {"a": 8.37, "b": 4.408, "c": 7.254, "beta": 107.59}, "sites": [["Pd", "2a", 0, 0, 0], ["Pd", "4i", 0.2718, 0, 0.8266], ["Au", "4i", 0.1402, 0, 0.4167], ["Sb", "4i", 0.4181, 0, 0.2164]], "relaxed_in": "r²SCAN", "starting_structure": "a calculated one from the Alexandria database"}, "values": {"sites": {"Pd1": {"Vzz_1e21_V_per_m2": -2.16, "asymmetry": 0.99, "isotope": "105Pd", "quadrupole_coupling_size_MHz": 34.5, "highest_NQR_line_MHz": 9.15}, "Pd2": {"Vzz_1e21_V_per_m2": 1.37, "asymmetry": 0.46, "isotope": "105Pd", "quadrupole_coupling_size_MHz": 21.9, "highest_NQR_line_MHz": 6.32}, "Au": {"Vzz_1e21_V_per_m2": -8.68, "asymmetry": 0.53, "Vzz_axis": "towards a neighbouring Pd", "isotope": "197Au", "quadrupole_coupling_size_MHz": 115, "highest_NQR_line_MHz": 60.1}, "Sb": {"Vzz_1e21_V_per_m2": -5.26, "asymmetry": 0.38, "isotope": "121Sb", "quadrupole_coupling_size_MHz": 69.0, "highest_NQR_line_MHz": 20.2}}}, "ground_state": {"method": "r²SCAN", "program": "our DFT code", "energy_above_hull_meV_per_atom": 84, "magnetic_order": "none"}, "notes_on_the_results": {"notes": ["By Löwdin's projections in our DFT code, Au's d orbitals hold 9.74 electrons, and dxy + dx²−y² − (dxz + dyz)/2 − dz² is −0.03, with z along the axis of Vzz. These counts move charge from anions to cations, so they compare only between sites with like neighbours, and to about 0.03 electron. A positive imbalance makes Vzz more positive, but uneven p orbitals, which aren't counted, often outweigh it.", "The gradient at Pd1 and Pd2 is what is left of large parts that cancel. In our repeats of gradients over 0.3 × 10²¹ V/m² that passed our other checks, our DFT code's and VASP's sizes differed by over a quarter at 3 of 36 sites of Pd.", "The gradient at Au is less sure than the known error says. Those of linear gold(I) were 11 to 38% too small, and those of square-planar gold(III) up to 1.9 mm/s off, most of all where the measured one is near zero.", "At Pd1, Pd2 and Sb, a coarser mesh of k-points may change the gradient by up to a quarter, or by 0.04 × 10²¹ V/m² where it is small.", "Where the asymmetry is near 1, Vzz's sign and axis say little.", "The remaining notes are on the crystal's structure and ground state.", "The crystal's relaxation began in space group P-1 with 7 atoms in the primitive cell, and ended within 0.03 Å of the higher symmetry of space group C2/m."]}, "run_times": {"this_property": ["Our DFT code, r²SCAN single point with electric field gradients (7 atoms, 3,366 k-points): 64 s on 16 vCPUs (Intel Xeon).", "Our DFT code, r²SCAN single point with electric field gradients on a coarser k-mesh as a check (7 atoms, 1,680 k-points): 1.7 min on 16 vCPUs (Intel Xeon).", "Our DFT code, r²SCAN single point (7 atoms, 792 k-points): 24 s on 16 vCPUs (AMD EPYC).", "Together these used 50 vCPU-minutes."]}}